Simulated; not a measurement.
{"material": "amorphous Fe₈₀B₁₄Si₆", "nominal_atomic_percent": {"B": 14.0, "Fe": 80.0, "Si": 6.0}, "how_its_cells_were_made": "The learned potential PET-OMat-S 1.0 cooled 4 melts of about 100 atoms (starting temperature 2500 to 2600 K) at 68 to 70 K/ps, with its pressure corrected to DFT's, to 45% of their starting temperature, and then to 300 K in a few ps. VASP, in r²SCAN at one k-point, with collinear spin from a ferromagnetic start, then relaxed each glass's atoms and volume at 0 K. So fast a quench leaves more disorder than a real glass has, and the composition may really crystallise or unmix.", "cell": "Number 3 of 4. One cell's values scatter about the glass's.", "atoms_in_the_cell": {"B": 14, "Fe": 80, "Si": 6}, "structure": {"method": "A learned potential's quench, relaxed in r²SCAN by VASP.", "cubic_cell_side_angstrom": 10.321, "positions_angstrom": {"B": [[1.49, 2.68, 0.23], [7.89, 10.12, 2.32], [6.77, 7.12, 0.74], [6.02, 4.56, 2.71], [0.97, 9.49, 0.31], [8.87, 4.72, 2.01], [2.93, 0.96, 7.55], [5.09, 9.68, 10.18], [3.59, 6.52, 10.31], [8.98, 5.35, 7.93], [4.42, 2.08, 5.06], [7.25, 1.46, 2.13], [1.91, 3.15, 1.85], [0.16, 0.37, 9.56]], "Fe": [[3.65, 4.75, 9.03], [1.39, 5.47, 4.53], [7.1, 6.46, 7.46], [3.81, 0.33, 1.17], [0.75, 4.94, 8.28], [5.72, 5.82, 9.49], [5.95, 6.63, 5.27], [10.11, 2.52, 9.46], [1.19, 2.61, 3.74], [3.54, 2.16, 3.07], [0.84, 1.13, 7.6], [1.86, 8.1, 4.19], [1.94, 4.84, 0.38], [9.06, 0.4, 8.07], [5.54, 3.28, 9.52], [7.65, 4.65, 5.95], [2.19, 0.74, 9.68], [5.74, 10.18, 2.35], [6.13, 1.38, 4.19], [6.15, 1.15, 0.32], [6.39, 2.41, 6.91], [9.63, 4.09, 4.19], [2.42, 1.63, 5.58], [4.79, 0.43, 6.32], [8.84, 0.78, 0.57], [3.95, 8.42, 5.59], [6.0, 8.63, 6.8], [0.99, 3.54, 6.18], [8.13, 6.81, 9.56], [0.74, 7.27, 0.31], [1.7, 7.32, 6.47], [4.02, 2.81, 7.1], [3.76, 9.25, 8.01], [10.03, 9.08, 6.25], [5.86, 8.07, 9.14], [5.54, 2.78, 1.92], [9.23, 1.4, 3.08], [0.56, 5.41, 2.27], [9.88, 7.2, 3.81], [2.04, 9.78, 6.18], [3.04, 8.6, 10.15], [2.11, 9.19, 2.02], [3.13, 4.51, 2.81], [8.74, 9.64, 4.21], [2.7, 6.76, 2.07], [10.09, 1.31, 5.52], [4.37, 6.89, 7.52], [7.24, 9.1, 0.57], [5.3, 6.34, 3.0], [9.15, 3.09, 7.17], [6.08, 9.24, 4.55], [1.16, 1.07, 1.6], [10.0, 7.14, 8.03], [9.82, 9.19, 2.02], [3.66, 6.16, 4.86], [4.91, 7.87, 1.08], [7.6, 0.16, 6.16], [9.79, 5.82, 6.01], [8.86, 6.89, 1.5], [4.55, 5.03, 1.06], [7.76, 5.73, 3.67], [9.39, 8.92, 9.8], [10.15, 3.15, 1.61], [4.43, 1.13, 8.95], [2.24, 6.79, 8.75], [7.51, 4.32, 8.72], [7.06, 5.14, 1.08], [3.22, 3.8, 5.05], [6.48, 0.01, 8.51], [7.25, 8.04, 2.84], [5.35, 4.74, 7.1], [9.57, 4.99, 10.22], [1.16, 9.06, 8.49], [5.55, 3.91, 4.6], [8.08, 7.72, 5.5], [7.92, 3.02, 0.72], [3.59, 0.07, 4.1], [7.62, 3.34, 3.07], [3.53, 2.73, 0.55], [2.16, 2.93, 8.54]], "Si": [[2.74, 5.11, 6.9], [8.08, 8.62, 7.85], [8.05, 2.39, 5.13], [4.15, 8.35, 3.21], [0.92, 0.02, 3.88], [7.69, 2.01, 8.95]]}}, "density": {"method": "The volume that VASP's r²SCAN gave after the learned potential's quench.", "known_error": "Against 31 measured amorphous metals it was 3% high on average, and its root-mean-square error in a change was 9%.", "g_per_cm3": 7.23}}